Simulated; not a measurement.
{"formula": "K3AcPu2Te6", "space_group": "C2/m", "property": "Bader charges", "method": {"name": "r²SCAN+rVV10, with Bader's analysis of the density", "program": "our DFT code", "known_error": "In our tests on over 100 crystals, our DFT code's and VASP's mean charges of an element differed by 0.01 e in the median, and by about 0.3 e at most, in perchlorates, where our DFT code's match a calculation with all the electrons."}, "notes": ["A Bader charge is not an oxidation state: in a salt it's usually smaller, and in an alloy it also counts how the atoms share the space.", "Our own script averages the atoms' charges, and gives any maximum of the density on a bond between two like atoms of a non-metal or metalloid to those atoms.", "The values leave out spin–orbit coupling.", "The remaining notes are on the crystal's structure and ground state.", "A partly filled 5f shell has several states in r²SCAN, and a calculation can end in one that is up to 0.1 eV per atom above the lowest, with another gap and another ranking of the magnetic orders.", "With moments on an open 5f shell, the gap in r²SCAN+rVV10 was typically one to two thirds of HSE06's in our tests, both without spin–orbit coupling, which may narrow them.", "r²SCAN+rVV10 can choose the wrong magnetic order, or give one to a crystal that really has none."], "caution": "The crystal's structure or ground state is in some doubt; see the notes after the results.", "values": {"mean_charges_e": {"K": 0.8, "Ac": 1.91, "Pu": 1.64, "Te": -1.26}, "mean_basin_volumes_Å3": {"K": 22.6, "Ac": 27.4, "Pu": 23.8, "Te": 52.2}}, "structure": {"cell": {"a": 8.081, "b": 14.017, "c": 8.494, "beta": 108.52}, "sites": [["K", "2a", 0, 0, 0], ["K", "4g", 0, 0.3368, 0], ["Ac", "2d", 0, 0.5, 0.5], ["Pu", "4h", 0, 0.1672, 0.5], ["Te", "4i", 0.2264, 0, 0.7181], ["Te", "8j", 0.2467, 0.3269, 0.7188]], "relaxed_in": "r²SCAN+rVV10", "starting_structure": "a calculated one from the Alexandria database"}, "ground_state": {"method": "r²SCAN+rVV10", "program": "our DFT code", "energy_above_hull_meV_per_atom": 4, "magnetic_order": "antiferromagnetic", "kind_of_order_is_decided_in_this_method": false}, "notes_on_the_results": {"notes": ["The remaining notes are on the crystal's structure and ground state.", "The ground state's moments on plutonium are the spins alone, without the orbital moments that spin–orbit coupling brings. The real moments on plutonium, and their order, may be quite different, or they may vanish.", "In its magnetic order, a distortion strains the crystal by up to 0.5%, which is averaged out in the structure that is given.", "The ground state's band edges weren't searched for again with spin–orbit coupling, so its gap with that may be too wide."]}, "run_times": {"this_property": ["Our DFT code, r²SCAN+rVV10 single point with Bader charges, with its SCF unconverged (24 atoms, 72 k-points, spin-polarised): 7.8 min on 16 vCPUs (AMD EPYC).", "Our DFT code, r²SCAN+rVV10 single point with Bader charges (24 atoms, 72 k-points, spin-polarised): 23 min on 32 vCPUs (Intel Xeon).", "Together these used 14 vCPU-hours."]}}